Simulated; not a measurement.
{"formula": "ErMoB4", "space_group": "Pbam", "property": "effective masses", "method": {"name": "r²SCAN without spin–orbit coupling or phonons, as the bare bands' conductivity masses, averaged over each edge's carriers at 300 K", "program": "Our DFT code and BoltzTraP2 26.3.1", "known_error": "We have no test with 4f electrons in the core, and in our tests against HSE06 with spin–orbit coupling, r²SCAN's mean masses were 8% off for the electrons of 12 semiconductors and 13% off for the holes of nine, which were mostly too light."}, "notes": ["A carrier's mass is the harmonic mean over directions.", "The distance to the next band is the least at one k-point, among the states within 0.1 eV of the edge.", "Real 4f levels, which are left out, can lie within the gap, and then take the place of a band edge.", "Coordinates of k are in the reciprocal axes of the conventional cell.", "The remaining notes are on the crystal's structure and ground state.", "Er is calculated as trivalent, with its 4f electrons held in the core, so their moment and levels are left out. Its PAW file is pslibrary's, regenerated with an added f projector that was set by agreement with VASP.", "In an intermetallic compound, boride, carbide or silicide of a transition metal, the gap in r²SCAN can be too wide as well as too narrow."], "structure": {"cell": {"a": 5.993, "b": 11.574, "c": 3.6}, "sites": [["Er", "4g", 0.1277, 0.1494, 0], ["Mo", "4g", 0.1293, 0.4167, 0], ["B", "4h", 0.0235, 0.694, 0.5], ["B", "4h", 0.1144, 0.5478, 0.5], ["B", "4h", 0.1329, 0.9682, 0.5], ["B", "4h", 0.2127, 0.8137, 0.5]], "relaxed_in": "r²SCAN", "starting_structure": "a calculated one from the Materials Project"}, "values": {"electron_mass_mₑ": 0.54, "electron_masses_by_direction_mₑ": {"along a": 0.44, "along c": 0.48, "along b": 0.87}, "electron_density_of_states_mass_mₑ": 1.7, "effective_density_of_conduction_states_at_300_K_per_cm3": 5.6e+19, "conduction_bottom_at": "near k = (0.38, 0, 0.1)", "distance_to_the_next_conduction_band_eV": 0.02, "hole_mass_mₑ": 0.47, "hole_masses_by_direction_mₑ": {"along c": 0.21, "along a": 0.78, "along b": 2.6}, "hole_density_of_states_mass_mₑ": 1.6, "effective_density_of_valence_states_at_300_K_per_cm3": 5.3e+19, "valence_top_at": "near k = (0.27, 0, 0)", "distance_to_the_next_valence_band_eV": 0.0}, "ground_state": {"method": "r²SCAN", "program": "our DFT code", "energy_above_hull_meV_per_atom": 0, "magnetic_order_without_4f_moments": "none"}, "run_times": {"this_property": ["Our DFT code, r²SCAN single point with band energies, 6 runs (24 atoms, 96 k-points): from 12 s (bands at 50 k-points) to 20 s (bands at 320 k-points) on 16 vCPUs (AMD EPYC), summing to 98 s.", "Our DFT code, r²SCAN single point with band energies (24 atoms, 96 k-points, bands at 2 k-points): 15 s on 4 vCPUs (AMD EPYC).", "BoltzTraP2, band interpolation and Boltzmann transport (24 atoms, 8 bands, 785 irreducible k-points): 20 s on 4 vCPUs (AMD EPYC).", "Together these used 28 vCPU-minutes."]}}